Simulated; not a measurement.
{"formula": "TiRhSi", "space_group": "Pnma", "property": "surface energy and work function", "of": {"face": "(0 0 1)", "termination": "Rh, with Si at 0.40 Å beneath it as cut"}, "method": {"name": "r²SCAN on a slab", "program": "dft", "known_error": "In our r²SCAN tests, work functions were 0.2 eV too low on average and up to 0.7 (37 faces of 16 crystals), and five elements' mean surface energies within 21% of measurement; compounds' are untested."}, "notes": ["The surface stress is rough: in our test on one face of a metal, it went from 0.8 to 1.9 N/m with the mesh and the thickness.", "The slab is bare and stoichiometric. A learned potential (PET-OMat) chose its cut and starting positions, from which r²SCAN relaxed it. A reconstruction may have been missed, and no other thickness was tried."], "caution": "The crystal's structure or ground state is in some doubt; see the notes after the results.", "structure": {"cell": {"a": 6.258, "b": 3.804, "c": 7.222}, "sites": [["Ti", "4c", 0.0238, 0.25, 0.1838], ["Rh", "4c", 0.1515, 0.25, 0.5648], ["Si", "4c", 0.269, 0.25, 0.8797]], "relaxed_in": "r²SCAN", "starting_structure": "a calculated one from the Materials Project", "slab": {"atoms": 24, "thickness_A": 14.4, "surface_cell": {"a": 3.8, "b": 6.26, "gamma": 90.0}}}, "values": {"surface_energy_J_per_m2": 2.54, "work_function_eV": 4.41, "tensile_surface_stress_averaged_over_directions_N_per_m": 3.0, "outer_atoms_move_out_from_slab_middle_A": {"Rh": -0.19}}, "ground_state": {"method": "r²SCAN", "program": "dft", "energy_above_hull_meV_per_atom": 0, "magnetic_order": "none"}, "notes_on_the_results": {"notes": ["The cut breaks 16.8 Rh–Si (2.38 Å), 16.8 Ti–Rh (2.86 to 2.94 Å), 8.4 Rh–Rh (2.84 Å), 8.4 Ti–Si (2.68 Å) and 8.4 Ti–Ti (3.28 Å) bonds per nm², for the two new faces together.", "Another cut of this face gives 2.56 J/m².", "The remaining notes are on the crystal's structure and ground state.", "Learned potentials relaxed some other structures of this formula and put them higher, and DFT didn't calculate them, so one may still be lower."]}, "run_times": {"this_property": ["The learned potential PET-OMat, first guess at the structure, which DFT may not use (12 atoms): 8 s on 4 vCPUs (AMD EPYC).", "The learned potential PET-OMat, screening and relaxations of candidate slabs, 4 runs (at most 112 atoms): from 37 s (1 face) to 3.8 min (13 faces) on 16 vCPUs, summing to 5.8 min.", "r²SCAN relaxation in a fixed cell, 4 runs (cell with vacuum): from 36 s (24 atoms, 50 k-points, 7 steps) to 51 s (36 atoms, 40 k-points, 6 steps) on 16 vCPUs (AMD EPYC), summing to 2.9 min.", "r²SCAN single point, 7 runs: from 13 s (12 atoms, 1,320 k-points) to 61 s (24 atoms, 135 k-points, cell with vacuum) on 16 vCPUs, summing to 3.6 min.", "Together these used 3.3 vCPU-hours.", "These runs were for 4 cuts of its faces together."]}}